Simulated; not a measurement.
{"formula": "Zr2FeIr3", "space_group": "R-3m", "property": "orbital make-up of the electronic states", "method": {"name": "r²SCAN, with Löwdin's projections of the states", "program": "our DFT code", "known_error": "In our tests on 61 crystals, our DFT code and VASP agreed within 0.05 eV on a centre and 1 point on a share nine times in ten, but another choice of orbitals often changes a share by 10 to 60% of itself, and typically moves a centre by 0.1 eV, or by 0.3 for an early metal's d and 0.7 for a metal's p."}, "notes": ["Our DFT code projects the states on free atoms' orbitals, made orthogonal by Löwdin's method, and our own script averages over energy, so counts and shares are approximate.", "A shell's centre is the mean energy of the middle 80% of its filled states, over all its element's atoms, and its marks are the means around their 10% and 90% points. Its count includes its share of the bonds, so a formally empty shell has one too.", "Energies are from the Fermi level, and states are counted down to −12 eV, or −17 for Zr 4d. A shell may have gaps between its marks, so its centre is a mean and needn't be a level. Weight in a distant band can pull a mark far out, and the centre too.", "Densities of states are of both spins, and are converged to about 5%, except beside narrow peaks and in dips. Those at the Fermi level are averaged over about 0.1 eV, so beside a steep edge they take in its tail.", "The rest of the states lies in shells that aren't named, such as most elements' outer s, or in no orbital, as between the atoms. Most metals' empty p shells aren't projected on, so their neighbours' counts and shares take in part of that weight.", "These states are calculated without spin–orbit coupling, which would split Ir 5d.", "The remaining notes are on the crystal's structure and ground state.", "r²SCAN puts the magnetic metals Cr, Fe and Co too low in energy beside many of their compounds, so one that has been made can seem unstable, most of all where that element is among its competing phases.", "r²SCAN can give a metal moments that are too large, or that the real one lacks, and can choose the wrong order."], "values": {"filled_shells": {"Zr 4d": {"electrons_per_atom": 3.0, "centre_eV": -2.81, "lower_mark_eV": -5.6, "upper_mark_eV": -0.5}, "Fe 3d": {"electrons_per_atom": 6.5, "centre_eV": -3.43, "lower_mark_eV": -5.5, "upper_mark_eV": -1.1}, "Ir 5d": {"electrons_per_atom": 7.9, "centre_eV": -3.49, "lower_mark_eV": -5.7, "upper_mark_eV": -1.0}}, "states_at_the_fermi_level_per_eV_per_atom": 0.71, "mean_states_per_eV_per_atom_in_ranges_from_the_fermi_level": {"−1.5 to 0 eV": 0.8, "−0.3 to 0 eV": 0.76, "0 to 0.3 eV": 0.79, "0 to 1.5 eV": 0.95}, "shares_at_the_fermi_level_percent": {"Ir 5d": 35, "Zr 4d": 35, "Fe 3d": 14, "the rest": 16}, "states_at_the_fermi_level_per_eV_per_atom_of_its_element": {"Zr 4d": 0.73, "Fe 3d": 0.58, "Ir 5d": 0.5}}, "structure": {"cell": {"a": 5.335, "c": 11.927}, "sites": [["Zr", "6c", 0, 0, 0.3724], ["Fe", "3a", 0, 0, 0], ["Ir", "9d", 0.5, 0, 0.5]], "relaxed_in": "r²SCAN", "starting_structure": "a guess, made by putting other elements into another crystal's structure, and relaxing or resizing it with learned potentials"}, "ground_state": {"method": "r²SCAN", "program": "our DFT code", "energy_above_hull_meV_per_atom": 18, "magnetic_order": "antiferromagnetic"}, "notes_on_the_results": {"notes": ["Within 1.5 eV of the Fermi level the density of states, per eV and atom and averaged over about 0.1 eV, is highest (1.19) at +1.35 eV. Within 1.5 eV of the Fermi level it is lowest (0.63) at −0.45 eV."]}, "run_times": {"this_property": ["Our DFT code, r²SCAN single point with density of states (12 atoms, 8×8×8 k-mesh, 15×15×15 k-mesh for the density of states, spin-polarised): 2.0 min on 16 vCPUs (AMD EPYC)."]}}